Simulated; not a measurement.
{"material": "amorphous Al₂Mg₂O₅ on monolayer MoTe₂", "family": "amorphous insulators on monolayer channels", "design": {"channel": "MoTe2", "host": "Al", "guest": "Mg", "share": 0.5, "nitrogen": 0}, "what": "one periodic stack of amorphous Al₂Mg₂O₅ and monolayer MoTe₂, with two interfaces", "formula": "Al38Mg38Mo12H8O99Te24", "method": "A stack is periodic, with one perfect trigonal prismatic sheet of 12 formula units between the two faces of a film of the insulator. The film was melted and quenched alone by the learned potential PET-MAD, with every mass set to 25 u, and four hydrogens on each face, which extra anions balance (two H₂O in an oxide). Restraints kept it within 21 Å, the anions apart, and each hydrogen on an anion near its face. That potential, with D3's dispersion, laid the sheet on the film and set the stack's height. Then r²SCAN+rVV10 relaxed its atoms for up to about eight steps at Γ, and r²SCAN at one other k-point lined up the sheet and the film's middle by the potentials at their atoms. The insulator's edges are medians over 6 cells of the glass alone, which PET-MAD quenched and r²SCAN relaxed. They are from PBE0 with 1/ε∞ of exact exchange, in one snapshot of PET-MAD's zero-point and 300 K vibrations. The sheet is cut from the 2H crystal, as r²SCAN+rVV10 relaxes that. Its edges are the free sheet's in HSE06, each moved as spin–orbit coupling moves r²SCAN's. The code is our DFT code, but for the crystal, the spin–orbit shifts and the glass's ε∞, which are VASP's.", "check_against_measurements": {"summary": "This method failed its check, against 20 barriers for holes by photoemission on MoS₂ and WS₂ of one or more layers. A change of insulator was 1.31 eV off (root mean square), where 0.5 was allowed and predicting no change gives 1.28. The values were 1.0 eV off, and the worst, one each of TiO₂ and ZnO, 2.5 eV. Three changes of channel on silica were 0.95 eV off, against 0.57. Six conduction edges by internal photoemission were from 0.4 eV too low to 1.4 eV too high. These figures are from before hydrogen was tethered to the anions in the melt. The channel's gap, which the barrier for electrons subtracts, is unchecked, as are the density, the permittivity and the bonds.", "properties": {}}, "caveats": ["The barriers rest on the dipoles of the film's faces, which the potential and the assumed amount of hydrogen set, and the standard errors leave that out. The potential feels no long-range field, and nothing keeps a film unpolarised. So a stack's barriers are for the film's middle, between faces whose own can differ by 2 eV. An insulator that is grown on a sheet may meet it quite differently, and its screening of the sheet's gap isn't included.", "A stack has a gap if r²SCAN gives it over 0.3 eV at its one k-point. The others are averaged in, and the mean is unsound if they are the majority.", "By our own rule, a cell is partly crystallised if its cations' strongest Bragg peak is over half a perfect crystal's. Glassy ones have 0.15 to 0.4 of it, and some lie between.", "The hybrid's gaps of these glasses can miss those of real films by about 2 eV either way. Silica's is 9.9 eV against a measured 8.9 (Afanas'ev and Stesmans, 2000).", "The quick quench leaves defects in some films, such as molecules of water, or silicon with under four anions."], "this_stack": {"electron_barrier_ev": 2.562, "hole_barrier_ev": 2.656, "r2scan_gap_at_one_k_point_ev": 1.488}, "mean_of_all_stacks": {"electron_barrier_ev": 2.152, "hole_barrier_ev": 3.067, "percent_with_a_gap": 100.0}, "partly_crystallised": false, "strongest_bragg_peak_of_the_cations": 0.148, "closest_pair_across_without_hydrogen": {"atoms": "Te–O", "angstrom": 3.16}, "hydrogens_on_no_anion": 0, "oxygens_with_two_or_more_hydrogens": 0, "quench_ps": 14.7, "structure_from_learned_potential": {"lattice_angstrom": [[12.271, 0.0, 0.0], [-6.135, 10.627, 0.0], [0.0, 0.0, 24.93]], "sites_fractional": [["Mo", 0.1761, 0.6851, 0.0774], ["Te", 0.8423, 0.3505, 0.0058], ["Te", 0.8433, 0.3523, 0.1503], ["Mo", 0.3407, 0.0177, 0.0789], ["Te", 0.0092, 0.6849, 0.0047], ["Te", 0.0084, 0.6871, 0.1476], ["Mo", 0.175, 0.1851, 0.0776], ["Te", 0.8424, 0.8525, 0.0042], ["Te", 0.8433, 0.8524, 0.1492], ["Mo", 0.3417, 0.5175, 0.0778], ["Te", 0.0094, 0.1854, 0.0053], ["Te", 0.0089, 0.1848, 0.1502], ["Mo", 0.5092, 0.8536, 0.0792], ["Te", 0.1759, 0.518, 0.0051], ["Te", 0.1764, 0.5185, 0.1494], ["Mo", 0.5099, 0.3534, 0.0787], ["Te", 0.1767, 0.0193, 0.0052], ["Te", 0.1732, 0.0183, 0.1496], ["Mo", 0.6793, 0.6852, 0.077], ["Te", 0.343, 0.3524, 0.0062], ["Te", 0.3412, 0.3509, 0.15], ["Mo", 0.8436, 0.0188, 0.0772], ["Te", 0.509, 0.6878, 0.0078], ["Te", 0.5126, 0.6821, 0.1482], ["Mo", 0.6772, 0.1855, 0.0786], ["Te", 0.3426, 0.8528, 0.0066], ["Te", 0.3408, 0.8508, 0.1505], ["Mo", 0.8421, 0.5177, 0.0772], ["Te", 0.5085, 0.1834, 0.0078], ["Te", 0.5096, 0.1856, 0.1505], ["Mo", 0.0086, 0.853, 0.0765], ["Te", 0.6758, 0.5172, 0.0052], ["Te", 0.6776, 0.5194, 0.15], ["Mo", 0.0093, 0.3515, 0.078], ["Te", 0.6748, 0.0181, 0.0062], ["Te", 0.6804, 0.0199, 0.1498], ["Mg", 0.5933, 0.1913, 0.3632], ["Mg", 0.5103, 0.2973, 0.6754], ["O", 0.2519, 0.6588, 0.7345], ["O", 0.9633, 0.8366, 0.4258], ["O", 0.8433, 0.2337, 0.6794], ["Al", 0.9341, 0.1205, 0.4842], ["O", 0.4003, 0.6887, 0.2583], ["O", 0.6023, 0.5187, 0.3923], ["Al", 0.2554, 0.5362, 0.5757], ["Mg", 0.7281, 0.7094, 0.8671], ["O", 0.0881, 0.7435, 0.5208], ["O", 0.6717, 0.8301, 0.8481], ["O", 0.2971, 0.7995, 0.8298], ["O", 0.1229, 0.2202, 0.6291], ["Mg", 0.1612, 0.8614, 0.59], ["Mg", 0.974, 0.6942, 0.3819], ["Al", 0.1304, 0.1972, 0.3971], ["Mg", 0.0177, 0.3659, 0.3143], ["O", 0.3941, 0.6522, 0.8322], ["O", 0.3933, 0.9949, 0.375], ["O", 0.4556, 0.5117, 0.4912], ["O", 0.0762, 0.4658, 0.6872], ["O", 0.1629, 0.8701, 0.8695], ["O", 0.5096, 0.7413, 0.7416], ["Al", 0.1864, 0.7938, 0.4642], ["Al", 0.5667, 0.9004, 0.7087], ["Mg", 0.8645, 0.4589, 0.308], ["Al", 0.3921, 0.7117, 0.4778], ["O", 0.7469, 0.7945, 0.3697], ["Mg", 0.5377, 0.2658, 0.8256], ["Mg", 0.5696, 0.2664, 0.4669], ["O", 0.693, 0.1075, 0.3696], ["Al", 0.6866, 0.8449, 0.3188], ["O", 0.7261, 0.9521, 0.7255], ["O", 0.9126, 0.834, 0.5526], ["O", 0.3637, 0.1529, 0.641], ["O", 0.4733, 0.8199, 0.646], ["O", 0.7818, 0.6609, 0.6459], ["Mg", 0.1613, 0.2457, 0.5467], ["Mg", 0.7722, 0.7947, 0.6031], ["Al", 0.432, 0.9826, 0.5062], ["O", 0.158, 0.6006, 0.586], ["O", 0.4255, 0.4616, 0.2962], ["O", 0.587, 0.0268, 0.4894], ["Al", 0.9104, 0.6564, 0.6737], ["O", 0.2954, 0.2705, 0.7079], ["O", 0.8726, 0.5846, 0.4467], ["Al", 0.8605, 0.4853, 0.7822], ["O", 0.9433, 0.93, 0.7767], ["Al", 0.4729, 0.4095, 0.5377], ["Al", 0.4562, 0.4488, 0.8743], ["O", 0.9707, 0.1025, 0.5501], ["Al", 0.6017, 0.5569, 0.4605], ["O", 0.1252, 0.204, 0.2935], ["O", 0.5484, 0.7983, 0.4547], ["O", 0.7256, 0.6654, 0.7877], ["O", 0.0202, 0.5367, 0.2633], ["Mg", 0.5756, 0.003, 0.8405], ["O", 0.7524, 0.1284, 0.5876], ["Mg", 0.8313, 0.1524, 0.7549], ["Al", 0.5244, 0.7326, 0.8748], ["Al", 0.9528, 0.1222, 0.315], ["Al", 0.6973, 0.1757, 0.6434], ["Mg", 0.4403, 0.3734, 0.37], ["O", 0.5705, 0.671, 0.6347], ["O", 0.6802, 0.2709, 0.5255], ["O", 0.5532, 0.606, 0.8952], ["O", 0.6057, 0.4302, 0.4958], ["Mg", 0.1185, 0.6856, 0.8473], ["Mg", 0.4095, 0.9503, 0.64], ["O", 0.3967, 0.6765, 0.5482], ["Al", 0.8699, 0.9005, 0.4072], ["O", 0.7183, 0.7057, 0.4797], ["O", 0.9375, 0.3957, 0.7693], ["O", 0.136, 0.536, 0.8318], ["O", 0.5625, 0.4429, 0.5978], ["O", 0.2898, 0.792, 0.3044], ["O", 0.8534, 0.2049, 0.4788], ["Mg", 0.6785, 0.7999, 0.773], ["Mg", 0.1442, 0.5514, 0.3896], ["O", 0.5425, 0.9893, 0.2638], ["Al", 0.245, 0.8565, 0.3564], ["O", 0.9925, 0.1512, 0.7393], ["Mg", 0.5412, 0.0977, 0.7531], ["O", 0.7, 0.4191, 0.7968], ["O", 0.893, 0.9641, 0.635], ["Al", 0.3455, 0.0893, 0.4159], ["O", 0.5784, 0.4739, 0.7051], ["Mg", 0.8969, 0.7286, 0.4918], ["Al", 0.9148, 0.3934, 0.6978], ["Al", 0.0999, 0.9563, 0.3901], ["O", 0.8773, 0.4928, 0.5552], ["Mg", 0.8869, 0.9716, 0.7098], ["O", 0.9084, 0.8036, 0.875], ["O", 0.4703, 0.2093, 0.7492], ["O", 0.6657, 0.8427, 0.5581], ["O", 0.6375, 0.7058, 0.2794], ["O", 0.2177, 0.1561, 0.7999], ["Al", 0.7187, 0.1531, 0.5214], ["O", 0.9932, 0.0242, 0.3694], ["Mg", 0.4131, 0.6371, 0.6847], ["O", 0.4553, 0.0738, 0.843], ["Al", 0.3042, 0.1367, 0.7448], ["O", 0.2055, 0.9358, 0.4387], ["O", 0.343, 0.8293, 0.4779], ["O", 0.0017, 0.772, 0.7215], ["Mg", 0.6989, 0.3958, 0.5792], ["O", 0.6961, 0.2912, 0.2973], ["Mg", 0.7267, 0.1065, 0.2917], ["Mg", 0.7416, 0.4785, 0.3968], ["Mg", 0.2805, 0.4371, 0.4622], ["Mg", 0.8455, 0.2559, 0.4016], ["Mg", 0.2112, 0.6245, 0.2707], ["Al", 0.9924, 0.9823, 0.5795], ["O", 0.6599, 0.2937, 0.6436], ["O", 0.008, 0.2346, 0.3711], ["Mg", 0.1696, 0.6579, 0.663], ["Mg", 0.8226, 0.4239, 0.4843], ["O", 0.4996, 0.335, 0.8934], ["O", 0.956, 0.6251, 0.8144], ["O", 0.4842, 0.4292, 0.8065], ["O", 0.2741, 0.3506, 0.3921], ["Mg", 0.9153, 0.1418, 0.6197], ["Al", 0.6276, 0.504, 0.7715], ["O", 0.357, 0.9638, 0.5682], ["O", 0.2988, 0.5084, 0.639], ["O", 0.5734, 0.0486, 0.6791], ["O", 0.2977, 0.4051, 0.8681], ["O", 0.2201, 0.4317, 0.7667], ["Mg", 0.9238, 0.7643, 0.7949], ["O", 0.8198, 0.9639, 0.4593], ["O", 0.4117, 0.1093, 0.4839], ["O", 0.7198, 0.3197, 0.4195], ["Mg", 0.1871, 0.3591, 0.6835], ["O", 0.1489, 0.7146, 0.4012], ["O", 0.8263, 0.5828, 0.3339], ["Al", 0.4459, 0.8351, 0.2925], ["Al", 0.5245, 0.7586, 0.5927], ["Al", 0.1198, 0.5006, 0.7593], ["O", 0.1091, 0.8629, 0.3392], ["O", 0.2766, 0.588, 0.4415], ["Al", 0.2179, 0.1534, 0.6502], ["Mg", 0.5807, 0.9519, 0.4102], ["O", 0.2351, 0.8559, 0.6638], ["O", 0.2655, 0.9735, 0.7641], ["O", 0.4953, 0.8572, 0.8955], ["Al", 0.3765, 0.7537, 0.7812], ["Al", 0.3043, 0.9463, 0.8295], ["Mg", 0.3054, 0.3379, 0.7837], ["Al", 0.0719, 0.0798, 0.7678], ["Al", 0.6841, 0.8276, 0.4898], ["O", 0.5529, 0.8488, 0.341], ["O", 0.1979, 0.4129, 0.5315], ["O", 0.1887, 0.497, 0.3205], ["Al", 0.6176, 0.5605, 0.6472], ["O", 0.1447, 0.0363, 0.7049], ["O", 0.0919, 0.1879, 0.4652], ["Al", 0.4801, 0.6067, 0.2673], ["O", 0.9046, 0.2195, 0.2769], ["Mg", 0.3365, 0.1186, 0.5615], ["O", 0.025, 0.688, 0.6254], ["Al", 0.1555, 0.8929, 0.7122], ["Al", 0.258, 0.5035, 0.835], ["O", 0.334, 0.2695, 0.5413], ["O", 0.6926, 0.1403, 0.7955], ["Mg", 0.252, 0.3857, 0.3179], ["Al", 0.0275, 0.6108, 0.5661], ["O", 0.868, 0.5098, 0.706], ["Mg", 0.7038, 0.6369, 0.3341], ["O", 0.2223, 0.1164, 0.39], ["O", 0.8029, 0.9893, 0.297], ["O", 0.9549, 0.4328, 0.369], ["O", 0.1508, 0.0244, 0.5906], ["O", 0.4832, 0.9175, 0.7657], ["O", 0.476, 0.242, 0.3938], ["H", 0.6506, 0.2956, 0.2667], ["H", 0.1572, 0.1564, 0.2755], ["H", 0.9987, 0.5668, 0.2315], ["H", 0.5064, 0.0181, 0.2369], ["H", 0.4835, 0.2907, 0.9268], ["H", 0.407, 0.829, 0.8875], ["H", 0.9227, 0.8883, 0.8747], ["H", 0.0958, 0.886, 0.8789]]}, "structure_after_r2scan": {"lattice_angstrom": [[12.271, 0.0, 0.0], [-6.135, 10.627, 0.0], [0.0, 0.0, 24.93]], "sites_fractional": [["Mo", 0.1892, 0.6732, 0.0776], ["Te", 0.8422, 0.3378, 0.0025], ["Te", 0.8424, 0.3388, 0.1526], ["Mo", 0.3275, 0.9934, 0.078], ["Te", 0.0091, 0.6725, 0.0098], ["Te", 0.0079, 0.6739, 0.1423], ["Mo", 0.1888, 0.1727, 0.0773], ["Te", 0.842, 0.8401, 0.0021], ["Te", 0.8447, 0.8401, 0.1529], ["Mo", 0.3288, 0.4921, 0.0778], ["Te", 0.0085, 0.1724, 0.0107], ["Te", 0.0093, 0.1723, 0.1448], ["Mo", 0.5088, 0.8544, 0.0796], ["Te", 0.1761, 0.5065, 0.0026], ["Te", 0.1761, 0.5056, 0.1519], ["Mo", 0.5103, 0.3551, 0.078], ["Te", 0.1768, 0.0075, 0.0017], ["Te", 0.1739, 0.0065, 0.1525], ["Mo", 0.6928, 0.673, 0.0776], ["Te", 0.343, 0.3405, 0.0032], ["Te", 0.3418, 0.3382, 0.1526], ["Mo", 0.8299, 0.9921, 0.0778], ["Te", 0.5098, 0.6763, 0.0134], ["Te", 0.5115, 0.6694, 0.1435], ["Mo", 0.6903, 0.1725, 0.0782], ["Te", 0.3426, 0.841, 0.0037], ["Te", 0.34, 0.8402, 0.1526], ["Mo", 0.8282, 0.4912, 0.0769], ["Te", 0.5095, 0.1733, 0.0119], ["Te", 0.5097, 0.1737, 0.1443], ["Mo", 0.0095, 0.8545, 0.0764], ["Te", 0.6768, 0.5067, 0.0022], ["Te", 0.6779, 0.5064, 0.153], ["Mo", 0.0087, 0.3523, 0.0778], ["Te", 0.6749, 0.0051, 0.0036], ["Te", 0.6798, 0.0063, 0.1529], ["Mg", 0.5994, 0.2009, 0.3627], ["Mg", 0.5123, 0.2963, 0.6773], ["O", 0.2334, 0.6613, 0.7408], ["O", 0.963, 0.8422, 0.426], ["O", 0.8422, 0.2332, 0.6814], ["Al", 0.9358, 0.126, 0.4849], ["O", 0.4016, 0.6974, 0.2551], ["O", 0.5991, 0.5281, 0.3902], ["Al", 0.2564, 0.5392, 0.5762], ["Mg", 0.7258, 0.704, 0.865], ["O", 0.0914, 0.7472, 0.5213], ["O", 0.6679, 0.8231, 0.8467], ["O", 0.2986, 0.7999, 0.8341], ["O", 0.1243, 0.2234, 0.6308], ["Mg", 0.1628, 0.8666, 0.5906], ["Mg", 0.9745, 0.6984, 0.3831], ["Al", 0.1302, 0.2004, 0.3965], ["Mg", 0.0186, 0.3755, 0.311], ["O", 0.3884, 0.649, 0.8349], ["O", 0.3936, 0.9963, 0.3751], ["O", 0.4545, 0.5181, 0.491], ["O", 0.0747, 0.4649, 0.6888], ["O", 0.1552, 0.8646, 0.8707], ["O", 0.4955, 0.731, 0.7428], ["Al", 0.1882, 0.7974, 0.4643], ["Al", 0.5589, 0.8917, 0.7087], ["Mg", 0.862, 0.4632, 0.3104], ["Al", 0.3927, 0.7144, 0.4778], ["O", 0.7489, 0.8025, 0.3682], ["Mg", 0.559, 0.2536, 0.8261], ["Mg", 0.5709, 0.2709, 0.4656], ["O", 0.6962, 0.1137, 0.369], ["Al", 0.6887, 0.8522, 0.3172], ["O", 0.7141, 0.9351, 0.7237], ["O", 0.9138, 0.839, 0.5543], ["O", 0.3677, 0.1633, 0.6399], ["O", 0.4707, 0.8145, 0.6461], ["O", 0.7869, 0.6673, 0.647], ["Mg", 0.1648, 0.2498, 0.548], ["Mg", 0.7748, 0.802, 0.605], ["Al", 0.4336, 0.9868, 0.5053], ["O", 0.1606, 0.6043, 0.588], ["O", 0.424, 0.4668, 0.2946], ["O", 0.5891, 0.032, 0.4888], ["Al", 0.9151, 0.6622, 0.6743], ["O", 0.2947, 0.273, 0.7104], ["O", 0.876, 0.5914, 0.4482], ["Al", 0.8576, 0.4868, 0.7813], ["O", 0.9446, 0.9319, 0.7769], ["Al", 0.4786, 0.4152, 0.5348], ["Al", 0.4565, 0.4476, 0.8723], ["O", 0.973, 0.107, 0.5506], ["Al", 0.598, 0.5667, 0.4582], ["O", 0.1255, 0.2058, 0.2895], ["O", 0.5487, 0.8024, 0.4539], ["O", 0.7272, 0.664, 0.7856], ["O", 0.0172, 0.5309, 0.2634], ["Mg", 0.5678, 0.9986, 0.8406], ["O", 0.7533, 0.1334, 0.5876], ["Mg", 0.8421, 0.1863, 0.7632], ["Al", 0.5225, 0.7282, 0.8754], ["Al", 0.9556, 0.1299, 0.3124], ["Al", 0.697, 0.1732, 0.6451], ["Mg", 0.4401, 0.3774, 0.3694], ["O", 0.5737, 0.6701, 0.6328], ["O", 0.6805, 0.2764, 0.5248], ["O", 0.5526, 0.6027, 0.897], ["O", 0.6056, 0.4373, 0.4891], ["Mg", 0.1174, 0.6834, 0.8467], ["Mg", 0.4102, 0.9449, 0.6376], ["O", 0.3969, 0.6788, 0.5481], ["Al", 0.8708, 0.9071, 0.4068], ["O", 0.7184, 0.7125, 0.4789], ["O", 0.9287, 0.3896, 0.7693], ["O", 0.128, 0.5283, 0.8349], ["O", 0.5746, 0.4498, 0.5934], ["O", 0.2893, 0.7974, 0.303], ["O", 0.8554, 0.211, 0.4792], ["Mg", 0.669, 0.7897, 0.7716], ["Mg", 0.1457, 0.5541, 0.3897], ["O", 0.5421, 0.9983, 0.2627], ["Al", 0.2448, 0.8596, 0.3563], ["O", 0.9881, 0.1561, 0.7458], ["Mg", 0.5306, 0.0884, 0.7503], ["O", 0.6975, 0.4196, 0.7958], ["O", 0.8963, 0.9715, 0.6372], ["Al", 0.3466, 0.0927, 0.4152], ["O", 0.5789, 0.4746, 0.7027], ["Mg", 0.8969, 0.7353, 0.4926], ["Al", 0.9131, 0.3952, 0.6963], ["Al", 0.1005, 0.9606, 0.3903], ["O", 0.8827, 0.493, 0.5562], ["Mg", 0.8824, 0.9802, 0.7127], ["O", 0.906, 0.8035, 0.8742], ["O", 0.47, 0.2084, 0.7512], ["O", 0.6665, 0.8476, 0.5585], ["O", 0.6378, 0.7124, 0.2777], ["O", 0.216, 0.1582, 0.8025], ["Al", 0.7196, 0.1585, 0.5212], ["O", 0.9952, 0.0302, 0.3693], ["Mg", 0.4274, 0.6263, 0.6833], ["O", 0.4502, 0.0683, 0.8482], ["Al", 0.3036, 0.1386, 0.7487], ["O", 0.2057, 0.9386, 0.4387], ["O", 0.3448, 0.8328, 0.4777], ["O", 0.0073, 0.7743, 0.7226], ["Mg", 0.7063, 0.3956, 0.5815], ["O", 0.6982, 0.2947, 0.2953], ["Mg", 0.7288, 0.1142, 0.291], ["Mg", 0.738, 0.4877, 0.4006], ["Mg", 0.2773, 0.4369, 0.4626], ["Mg", 0.8496, 0.262, 0.4013], ["Mg", 0.2117, 0.6296, 0.2707], ["Al", 0.9946, 0.9875, 0.5812], ["O", 0.6634, 0.2941, 0.6462], ["O", 0.0121, 0.242, 0.3681], ["Mg", 0.1722, 0.6601, 0.6652], ["Mg", 0.8271, 0.4293, 0.4843], ["O", 0.5021, 0.332, 0.8875], ["O", 0.9539, 0.6238, 0.8147], ["O", 0.4824, 0.4471, 0.8033], ["O", 0.2742, 0.3537, 0.3913], ["Mg", 0.9165, 0.1457, 0.6197], ["Al", 0.6246, 0.5031, 0.7699], ["O", 0.3597, 0.9693, 0.5676], ["O", 0.2982, 0.5099, 0.6398], ["O", 0.5705, 0.044, 0.6787], ["O", 0.2963, 0.402, 0.8692], ["O", 0.2173, 0.4336, 0.768], ["Mg", 0.9251, 0.7661, 0.7939], ["O", 0.8211, 0.9701, 0.4595], ["O", 0.414, 0.1135, 0.4827], ["O", 0.723, 0.3274, 0.4184], ["Mg", 0.1852, 0.3622, 0.6846], ["O", 0.1508, 0.7182, 0.401], ["O", 0.8254, 0.5877, 0.336], ["Al", 0.4459, 0.8429, 0.2907], ["Al", 0.525, 0.7591, 0.592], ["Al", 0.1154, 0.5005, 0.7614], ["O", 0.1092, 0.8667, 0.3394], ["O", 0.276, 0.5897, 0.4421], ["Al", 0.2211, 0.1583, 0.6521], ["Mg", 0.5802, 0.957, 0.4088], ["O", 0.2394, 0.8607, 0.6645], ["O", 0.2672, 0.9745, 0.767], ["O", 0.4969, 0.8543, 0.8971], ["Al", 0.3695, 0.7492, 0.783], ["Al", 0.2996, 0.9437, 0.8333], ["Mg", 0.3035, 0.3403, 0.7847], ["Al", 0.0703, 0.083, 0.7704], ["Al", 0.6847, 0.8345, 0.4898], ["O", 0.5535, 0.8546, 0.3386], ["O", 0.1967, 0.4152, 0.5326], ["O", 0.1921, 0.5031, 0.3198], ["Al", 0.6252, 0.5615, 0.6446], ["O", 0.1501, 0.0403, 0.7067], ["O", 0.0923, 0.1955, 0.4645], ["Al", 0.4788, 0.6144, 0.2686], ["O", 0.9067, 0.2264, 0.2743], ["Mg", 0.34, 0.1256, 0.5617], ["O", 0.0278, 0.6927, 0.6256], ["Al", 0.1603, 0.8967, 0.7136], ["Al", 0.2531, 0.4997, 0.8374], ["O", 0.3383, 0.2762, 0.5395], ["O", 0.6815, 0.1497, 0.798], ["Mg", 0.2497, 0.3866, 0.317], ["Al", 0.0315, 0.6153, 0.5668], ["O", 0.87, 0.5136, 0.7061], ["Mg", 0.705, 0.6442, 0.333], ["O", 0.2234, 0.1204, 0.3901], ["O", 0.8054, 0.9964, 0.2953], ["O", 0.9581, 0.4386, 0.3688], ["O", 0.1531, 0.03, 0.5915], ["O", 0.4809, 0.9136, 0.7668], ["O", 0.477, 0.2455, 0.3921], ["H", 0.6527, 0.2989, 0.2646], ["H", 0.1575, 0.1552, 0.2743], ["H", 0.9917, 0.5395, 0.2278], ["H", 0.5031, 0.0336, 0.2406], ["H", 0.4633, 0.2713, 0.9159], ["H", 0.4084, 0.827, 0.8888], ["H", 0.9156, 0.8864, 0.8712], ["H", 0.0831, 0.8746, 0.8781]]}, "definitions": "The barrier for holes is the channel's valence edge less the insulator's, and that for electrons is the insulator's conduction edge less the channel's. By our own rule, the glass's valence edge passes over one filled level for every 20 anions, which in oxides usually puts it 0.2 to 0.7 eV under the highest, and with nitrogen can put it further. Its conduction edge passes over up to as many empty levels that are spread over fewer than ten atoms.", "run_times": ["r²SCAN and HSE06 on the channel in our DFT code, 2 runs (3 to 12 atoms): 17 to 235 s each on 16 vCPUs (AMD EPYC, Intel Xeon).", "melt, quench and vibrations of the glass with PET-MAD, 6 runs (126 atoms): 1,269 to 2,663 s each on 4 vCPUs (AMD EPYC, Intel Xeon).", "r²SCAN relaxation of the glass in our DFT code, 6 runs (126 atoms): 90 to 244 s each on 16 vCPUs (AMD EPYC, Intel Xeon).", "levels of the glass in our DFT code, once with HSE06 and twice with dielectric-dependent PBE0, 6 runs (126 atoms): 185 to 324 s each on 16 vCPUs (AMD EPYC).", "melt and quench of the film with PET-MAD, 16 runs (183 atoms): 3,259 to 4,164 s each on 4 vCPUs (AMD EPYC).", "relaxation of the sheet on the film with PET-MAD and D3, 16 runs (219 atoms): 639 to 955 s each on 4 vCPUs (AMD EPYC).", "r²SCAN+rVV10 relaxation of the stack in our DFT code, 16 runs (219 atoms): 109 to 239 s each on 16 vCPUs (AMD EPYC, Intel Xeon)."]}